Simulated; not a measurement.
{"formula": "C14H11ClN2O", "space_group": "P-1", "property": "band gap", "method": {"name": "HSE06, without phonons or spin–orbit coupling, but for the values that name the coupling", "program": "dft", "known_error": "In our tests on crystals of molecules or rare-gas atoms, HSE06's gap was 2 to 4.6 eV narrower than our G₀W₀'s and 3.8 narrower than one measured band gap, though 0.3 above one edge of absorption."}, "notes": ["Coordinates of k are in the reciprocal axes of the conventional cell."], "values": {"band_gap_eV": 4.02, "gap_type": "indirect, but nearly direct", "valence_top_at": "zone-boundary point k = (0.5, 0, 0.5)", "conduction_bottom_at": "zone-boundary point k = (0.5, 0.5, 0)", "least_direct_gap_eV": 4.04, "least_direct_gap_at": "zone-boundary point k = (0.5, 0.5, 0)", "band_gap_with_spin_orbit_eV": 4.02}, "structure": {"cell": {"a": 5.708, "b": 8.177, "c": 12.709, "alpha": 74.13, "beta": 88.62, "gamma": 85.6}, "sites": [["C", "2i", 0.0228, 0.4769, 0.3487], ["C", "2i", 0.0313, 0.3606, 0.6387], ["C", "2i", 0.1325, 0.598, 0.703], ["C", "2i", 0.2135, 0.9149, 0.871], ["C", "2i", 0.2415, 0.2713, 0.6798], ["C", "2i", 0.3051, 0.092, 0.6704], ["C", "2i", 0.308, 0.7882, 0.9602], ["C", "2i", 0.3188, 0.2262, 0.1312], ["C", "2i", 0.3447, 0.5094, 0.7428], ["C", "2i", 0.3556, 0.9649, 0.7805], ["C", "2i", 0.398, 0.3466, 0.7318], ["C", "2i", 0.4113, 0.102, 0.2209], ["C", "2i", 0.4507, 0.9213, 0.3823], ["C", "2i", 0.4622, 0.2811, 0.0399], ["H", "2i", -0.0062, 0.0096, 0.6432], ["H", "2i", 0.0358, 0.9704, 0.8738], ["H", "2i", 0.0895, 0.6953, 0.4036], ["H", "2i", 0.0897, 0.7249, 0.7116], ["H", "2i", 0.1885, 0.4089, 0.3793], ["H", "2i", 0.141, 0.2826, 0.1313], ["H", "2i", 0.2742, 0.8672, 0.5267], ["H", "2i", 0.3942, 0.3781, 0.969], ["H", "2i", 0.4678, 0.567, 0.783], ["H", "2i", 0.4379, 0.7226, 0.2357], ["H", "2i", 0.4539, 0.2404, 0.4732], ["O", "2i", 0.1467, 0.0384, 0.6045], ["N", "2i", 0.2959, 0.0289, 0.3202], ["N", "2i", 0.409, 0.828, 0.4834], ["Cl", "2i", 0.1305, 0.712, 0.0739]], "relaxed_in": "r²SCAN+rVV10", "starting_structure": "a measured one from the Crystallography Open Database"}, "ground_state": {"method": "r²SCAN+rVV10", "program": "dft", "energy_above_hull_meV_per_atom": 247, "band_gap_eV": 3.23, "magnetic_order": "none"}, "notes_on_the_results": {"notes": ["Spin–orbit coupling doesn't change the gap in r²SCAN on this structure, and so is taken not to change HSE06's."]}, "run_times": {"this_property": ["HSE06 single point with band energies (58 atoms, 12 k-points, bands at 6 k-points): 24 s on 32 vCPUs (Intel Xeon).", "r²SCAN single point, 2 runs (58 atoms): 7 s (24 k-points) and 17 s (80 k-points) on 16 vCPUs (AMD EPYC).", "r²SCAN single point with band energies, 2 runs (58 atoms, 24 k-points): 15 s (bands at 105 k-points) and 23 s (bands at 61 k-points) on 16 vCPUs.", "r²SCAN+SOC single point with band energies (58 atoms, 24 k-points, with a search for the band edges over many further k-points): 24 s on 16 vCPUs (AMD EPYC).", "Together these used 36 vCPU-minutes.", "Of these, the runs added for a study of the band edges with spin–orbit coupling (methods run: r²SCAN, r²SCAN+SOC) used 23 vCPU-minutes.", "A calculation may also rest on runs that weren't added for it."]}}